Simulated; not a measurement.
{"formula": "SrAuZn", "space_group": "Pnma", "property": "relaxed structure and formation energy", "method": {"name": "r²SCAN", "program": "our DFT code", "known_error": "On alloys and other crystals with few anions or none in our tests, it missed measured formation enthalpies by 0.05 eV per atom and volumes by 1.5% on average. Its competing phases and elements may have used any of our builds. Put on one zero, their energies agreed within 0.13 meV per atom in nine of ten, but about one magnetic run in fifty ended in another state."}, "notes": ["A learned potential took the relaxation's first steps, and DFT finished it. No distortion of lower symmetry was looked for, except any that an order of spins or orbitals brings, so the crystal may be unstable against one.", "The values with spin–orbit coupling rest on a further run, with no atom moved. All the others leave it out. In our tests on six compounds, our DFT code and VASP differed by 0.01 eV per atom on average in the coupling's effect on the formation energy.", "The hull is built from a list of measured and predicted phases of these elements, in the same method. Most of those were relaxed by a learned potential and then loosely by DFT, which in a few left the potential's cell as it was.", "In our tests the cohesive energies of 22 transition metals missed by 0.4 eV per atom on average, and a compound carries its elements' errors in proportion.", "The states at the Fermi level are averaged over about 0.1 eV.", "The formation energy is relative to fcc Sr (ferromagnetic in r²SCAN, unlike the real metal; the moments lower that metal by about 8 meV per Sr atom), fcc Au and hcp Zn."], "structure": {"cell": {"a": 7.72, "b": 4.633, "c": 7.941}, "sites": [["Sr", "4c", 0.0043, 0.25, 0.2025], ["Au", "4c", 0.2985, 0.25, 0.9102], ["Zn", "4c", 0.181, 0.25, 0.581]], "relaxed_in": "r²SCAN", "before_relaxation": {"source": "a calculated one from the Alexandria database", "space_group": "Pnma", "cell": {"a": 7.821, "b": 4.676, "c": 8.031}, "sites": [["Sr", "4c", 0.0046, 0.25, 0.2039], ["Au", "4c", 0.2946, 0.25, 0.9094], ["Zn", "4c", 0.1814, 0.25, 0.5802]]}}, "values": {"formation_energy_eV_per_atom": -0.606, "energy_above_hull_meV_per_atom": 11, "cohesive_energy_eV_per_atom": 2.84, "band_gap_eV": 0.0, "states_at_fermi_level_per_eV_per_atom": 0.55, "unenhanced_sommerfeld_coefficient_mJ_per_K2_per_mol_of_atoms": 1.29, "density_g_per_cm3": 8.18, "volume_Å3_per_atom": 23.67, "magnetic_order": "none", "formation_energy_with_spin_orbit_eV_per_atom": -0.618, "band_gap_with_spin_orbit_eV": 0.0, "states_at_fermi_level_with_spin_orbit_per_eV_per_atom": 0.56, "dimensions_of_bonding": 3, "is_polar": false, "nearest_neighbours_Å": {"Au–Zn": 2.69, "Sr–Zn": 3.22}, "neighbours": {"Sr": "6 Zn at 3.22 to 3.49 Å, 6 Au at 3.23 to 3.46 Å and 4 Sr (2 at 3.93 and 2 at 3.96 Å)", "Au": "4 Zn (2 at 2.69, 1 at 2.77 and 1 at 2.95 Å) and 6 Sr at 3.23 to 3.46 Å", "Zn": "4 Au (2 at 2.69, 1 at 2.77 and 1 at 2.95 Å) and 6 Sr at 3.22 to 3.49 Å"}, "shortest_distances_of_other_pairs_Å": {"Zn–Zn": 3.85}, "lowest_mixture_of_other_formulas": [{"formula": "SrAu", "space_group": "P2_1/m", "share_of_atoms": 0.507, "formation_energy_eV_per_atom": -0.822, "structure_is_from": "the Materials Project"}, {"formula": "Sr4Zn51", "space_group": "R-3", "share_of_atoms": 0.274, "formation_energy_eV_per_atom": -0.219, "structure_is_from": "the Materials Project"}, {"formula": "Sr3Au4Zn4", "space_group": "Immm", "share_of_atoms": 0.219, "formation_energy_eV_per_atom": -0.598, "structure_is_from": "OQMD"}], "energy_above_that_mixture_meV_per_atom": 2}, "notes_on_the_results": {"notes": ["The crystal lies 11 meV per atom above another structure of this formula, one from Alexandria in space group P-6m2. That structure has a formation energy of −0.617 eV per atom and 25.1 Å³ per atom, and is listed with 3 atoms in its primitive cell. On its own mesh of k-points, that structure's gap is zero in r²SCAN.", "The relaxed crystal is itself among the listed phases, one built by analogy with a form of SrAuCd.", "No lower state came from starting with parallel spins."]}, "run_times": {"relaxation_and_ground_state": ["The learned potential PET-MAD, first guess at the structure, which DFT may not use (12 atoms): 11 s on 4 vCPUs (AMD EPYC).", "Our DFT code, r²SCAN single point, 4 runs (12 atoms): from 13 s (45 k-points, spin-polarised) to 24 s (128 k-points, spin-polarised, light settings) on 4 vCPUs (AMD EPYC), summing to 72 s.", "Our DFT code, r²SCAN single point (12 atoms, 320 k-points): 10 s on 16 vCPUs (AMD EPYC).", "Our DFT code, r²SCAN relaxation, 2 runs (12 atoms, 6 steps): 9 s (144 k-points) and 23 s (320 k-points) on 16 vCPUs (AMD EPYC).", "Our DFT code, r²SCAN single point with band energies (12 atoms, 160 k-points, bands at 141 k-points): 23 s on 16 vCPUs (Intel Xeon).", "Our DFT code, r²SCAN single point with density of states (12 atoms, 72 k-points, 576-point k-mesh for the density of states): 13 s on 16 vCPUs (Intel Xeon).", "Our DFT code, r²SCAN+SOC single point with density of states (12 atoms, 72 k-points, 576-point k-mesh for the density of states): 39 s on 16 vCPUs (AMD EPYC).", "Together these used 37 vCPU-minutes."]}}